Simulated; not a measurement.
{"formula": "Sr3Co2TiO9", "space_group": "C2", "property": "Bader charges", "method": {"name": "r²SCAN+U (U = 2.3 eV on Co and 1.4 eV on Ti), with Bader's analysis of the density", "program": "our DFT code", "known_error": "In our tests on over 100 crystals, our DFT code's and VASP's mean charges of an element differed by 0.01 e in the median, and by about 0.3 e at most, in perchlorates, where our DFT code's match a calculation with all the electrons."}, "notes": ["Sites are numbered by element in the order of the structure's list, and are given only where an element's atoms differ by 0.05 e or more.", "A Bader charge is not an oxidation state: in a salt it's usually smaller, and in an alloy it also counts how the atoms share the space.", "Our own script averages the atoms' charges, and gives any maximum of the density on a bond between two like atoms of a non-metal or metalloid to those atoms.", "Electrons between the atoms, as in an electride, count as an atom's unless the density has a maximum there.", "The remaining notes are on the crystal's structure and ground state.", "r²SCAN+U can choose the wrong magnetic order, or give one to a crystal that really has none.", "With a U, an order of the d orbitals can distort a crystal far more than it really does."], "caution": "The crystal's structure or ground state is in some doubt; see the notes after the results.", "values": {"mean_charges_e": {"Sr": 1.64, "Co": 1.76, "Ti": 2.32, "O": -1.19}, "charges_of_unlike_sites_e": {"O1": -1.17, "O2": -1.25, "O3": -1.18, "O4": -1.26, "O5": -1.1}, "mean_basin_volumes_Å3": {"Sr": 15.2, "Co": 6.9, "Ti": 6.7, "O": 12.0}}, "structure": {"cell": {"a": 9.523, "b": 5.466, "c": 6.691, "beta": 91}, "sites": [["Sr", "2a", 0, 0, 0], ["Sr", "4c", 0.1655, 0.4964, 0.3301], ["Co", "4c", 0.1671, 0.4962, 0.8332], ["Ti", "2b", 0, 0.0031, 0.5], ["O", "2a", 0, 0.5157, 0], ["O", "4c", 0.0845, 0.2282, 0.6697], ["O", "4c", 0.0913, 0.7212, 0.6675], ["O", "4c", 0.1626, 0.9815, 0.3317], ["O", "4c", 0.2448, 0.2803, 0.0006]], "relaxed_in": "r²SCAN+U (U = 2.3 eV on Co and 1.4 eV on Ti)", "starting_structure": "a calculated one from the Alexandria database"}, "ground_state": {"method": "r²SCAN+U", "program": "our DFT code", "energy_above_hull_meV_per_atom": 50, "magnetic_order": "ferromagnetic"}, "notes_on_the_results": {"notes": ["The remaining notes are on the crystal's structure and ground state.", "The crystal's relaxation began in space group P-3m1 with 15 atoms in the primitive cell, and didn't keep that symmetry.", "The crystal comes out as a metal with its U, which suits insulators: a U favours moments, and an order of charges or orbitals that would open a gap can be missed."]}, "run_times": {"this_property": ["Our DFT code, r²SCAN+U single point with Bader charges (15 atoms, 486 k-points, spin-polarised): 88 s on 16 vCPUs (AMD EPYC)."]}}